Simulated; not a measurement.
{"formula": "CdMn5Br12", "space_group": "C2/m", "property": "effective masses", "method": {"name": "r²SCAN+U+rVV10 without spin–orbit coupling or phonons, as the bare bands' conductivity masses, averaged over each edge's carriers at 300 K", "program": "The DFT code and BoltzTraP2 26.3.1", "known_error": "We have no test on magnets, whose masses depend strongly on the functional and the U."}, "notes": ["The layers lie in the ab plane.", "A carrier's mass is the harmonic mean over directions.", "The distance to the next band is the least at one k-point, among the states within 0.1 eV of the edge.", "A density-of-states mass is that of one band with both spins which would hold as many carriers.", "The moments are held in their order, which a real crystal may have lost at 300 K. Another order, even of nearly the same energy, can halve or double a heavy mass.", "Values are capped at 50 mₑ. A heavier mass is only rough, and the interpolation's noise can make it far too light.", "The calculated cell is nearly 3 copies of a smaller one. That folds the bands, so the next band can be the same one, brought from another wavevector.", "These masses can depend strongly on the U, and with the same U two codes differed by a quarter in one of our tests. Real carriers in such a crystal may hop as small polarons, which are left out.", "The remaining notes are on the crystal's structure and ground state.", "In our tests on five chlorides and bromides, the gap in r²SCAN with a U was up to 1.5 eV too narrow.", "r²SCAN+U+rVV10 can choose the wrong magnetic order, or give one to a crystal that really has none."], "caution": "The crystal's structure or ground state is in some doubt; see the notes after the results.", "values": {"electron_mass_mₑ": 1.7, "electron_masses_by_direction_mₑ": {"along b": 1.2, "along a": 1.2, "normal to the ab plane": 22}, "electron_mass_within_layers_mₑ": 1.2, "electron_density_of_states_mass_mₑ": 2.5, "effective_density_of_conduction_states_at_300_K_per_cm3": 9.8e+19, "distance_to_the_next_conduction_band_of_its_spin_eV": 0.17, "distance_to_the_conduction_bottom_of_the_other_spin_eV": 0.06, "hole_mass_mₑ": 2.5, "hole_masses_by_direction_mₑ": {"along b": 1.7, "along a": 1.7, "normal to the ab plane": "over 50"}, "hole_mass_within_layers_mₑ": 1.7, "hole_density_of_states_mass_mₑ": 3.5, "effective_density_of_valence_states_at_300_K_per_cm3": 1.6e+20, "distance_to_the_next_valence_band_of_its_spin_eV": 0.0, "distance_to_the_valence_top_of_the_other_spin_eV": 0.07}, "structure": {"cell": {"a": 6.724, "b": 11.646, "c": 12.723, "beta": 100.14}, "sites": [["Cd", "2a", 0, 0, 0], ["Mn", "2d", 0, 0.5, 0.5], ["Mn", "4g", 0, 0.3334, 0], ["Mn", "4h", 0, 0.1667, 0.5], ["Br", "4i", 0.2066, 0, 0.6205], ["Br", "4i", 0.3831, 0, 0.1232], ["Br", "8j", 0.2068, 0.3334, 0.6204], ["Br", "8j", 0.13, 0.171, 0.8768]], "relaxed_in": "r²SCAN+U+rVV10 (U = 1.7 eV on Mn)", "starting_structure": "a guess, made by putting other elements into another crystal's structure, and relaxing or resizing it with learned potentials"}, "ground_state": {"method": "r²SCAN+U+rVV10", "program": "dft", "energy_above_hull_meV_per_atom": 1, "magnetic_order": "ferrimagnetic", "kind_of_order_is_decided_in_this_method": false}, "notes_on_the_results": {"notes": ["Holes: 1.68 mₑ along b, 1.68 along a and 1300 normal to the ab plane, with a harmonic mean of 2.51. Within the layers the harmonic mean is 1.68. Their density-of-states mass, that of one band with both spins which would hold as many carriers as all their valleys do, is 3.47 mₑ. Two bands of one spin meet at the edge, to within 5 meV. The other spin's edge lies about 0.07 eV lower.", "The remaining notes are on the crystal's structure and ground state.", "The magnetic order is undecided, since the lowest states are too close to rank with confidence."]}, "run_times": {"this_property": ["r²SCAN+U+rVV10 single point with band energies, 6 runs (18 atoms, 96 k-points, spin-polarised): from 27 s (bands at 1 k-point) to 2.1 min (bands at 320 k-points) on 16 vCPUs (Intel Xeon), summing to 8.1 min.", "BoltzTraP2, band interpolation and Boltzmann transport (18 atoms, 16 bands, 541 irreducible k-points): 7 s on 4 vCPUs (Intel Xeon).", "Together these used 2.2 vCPU-hours."]}}